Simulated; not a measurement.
{"formula": "NaGaPaCl6", "space_group": "P-31c", "property": "relaxed structure and formation energy", "method": {"name": "r²SCAN+rVV10", "program": "dft", "known_error": "On compounds of Pa to Cm in our tests, with or without rVV10, it missed over 50 measured formation enthalpies by 0.07 to 0.08 eV per atom and 147 volumes by 2.2% on average. Its competing phases and elements may have used any of our builds. Put on one zero, their energies agreed within 0.13 meV per atom in nine of ten, but about one magnetic run in fifty ended in another state."}, "notes": ["A learned potential took the relaxation's first steps, and DFT finished it. No distortion of lower symmetry was looked for, except any that an order of spins or orbitals brings, so the crystal may be unstable against one.", "The values with spin–orbit coupling rest on a further run, with no atom moved and the spins started along c. All the others leave it out. With Pa to Cm we haven't tested the coupling's effect on the formation energy against measurement, and it can differ much between functionals and between programs.", "The hull is built from a list of measured and predicted phases of these elements, in the same method. Most of those were relaxed by a learned potential and then loosely by DFT, which in a few left the potential's cell as it was.", "In our tests the cohesive energies of Th to Cm missed by up to 1 eV per atom.", "Our list of phases has no other structure of this formula, so none was compared.", "Few compounds of Pa have been made, so a missing competing phase is likelier than usual.", "A partly filled 5f shell has several states in r²SCAN, and a calculation can end in one that is up to 0.1 eV per atom above the lowest, with another gap and another ranking of the magnetic orders.", "The moments on protactinium are the spins alone, without the orbital moment, which opposes the spin and is usually as large or larger. The real moments on protactinium, and their order, may be quite different, or they may vanish.", "Protactinium has no stable isotope, so this crystal is radioactive.", "With spin–orbit coupling a gap in r²SCAN+rVV10 is usually too narrow, so it needn't be nearer the real one than the gap without.", "r²SCAN+rVV10 can choose the wrong magnetic order, or give one to a crystal that really has none."], "caution": "Some of these results are doubtful; see the notes after them.", "structure": {"cell": {"a": 7.014, "c": 12.384}, "sites": [["Na", "2c", "1/3", "2/3", 0.25], ["Ga", "2b", 0, 0, 0], ["Pa", "2d", "2/3", "1/3", 0.25], ["Cl", "12i", 0.0129, 0.3638, 0.6286]], "relaxed_in": "r²SCAN+rVV10", "before_relaxation": {"source": "a calculated one from the Alexandria database", "space_group": "P-31c", "cell": {"a": 7.149, "c": 12.962}, "sites": [["Na", "2c", "1/3", "2/3", 0.25], ["Ga", "2b", 0, 0, 0], ["Pa", "2d", "2/3", "1/3", 0.25], ["Cl", "12i", 0.0205, 0.3658, 0.6338]]}}, "values": {"formation_energy_eV_per_atom": -1.911, "energy_above_hull_meV_per_atom": 63, "cohesive_energy_eV_per_atom": 4.01, "band_gap_eV": 1.29, "gap_is_direct": true, "least_direct_gap_eV": 1.29, "density_g_per_cm3": 3.38, "volume_Å3_per_atom": 29.31, "magnetic_order": "ferromagnetic", "kind_of_order_is_decided_in_this_method": false, "net_moment_μB_per_formula_unit": 1.0, "formation_energy_with_spin_orbit_eV_per_atom": -1.908, "band_gap_with_spin_orbit_eV": 1.03, "dimensions_of_bonding": 3, "is_polar": false, "nearest_neighbours_Å": {"Pa–Cl": 2.65, "Na–Cl": 2.77, "Ga–Cl": 2.97}, "neighbours": {"Na": "6 Cl at 2.77 Å [NaCl₆ octahedron, angles 81 to 93°]", "Ga": "6 Cl at 2.97 Å [GaCl₆ octahedron, angles 86 to 94°]", "Pa": "6 Cl at 2.65 Å [PaCl₆ octahedron, angles 86 to 92°]", "Cl": "1 Pa at 2.65 Å, 1 Na at 2.77 Å and 1 Ga at 2.97 Å"}, "lowest_mixture_of_other_formulas": [{"formula": "PaCl4", "space_group": "I4_1/amd", "share_of_atoms": 0.417, "formation_energy_eV_per_atom": -2.295, "structure_is_from": "the Materials Project"}, {"formula": "NaGaCl3", "space_group": "P2_1/m", "share_of_atoms": 0.278, "formation_energy_eV_per_atom": -1.655, "structure_is_by_analogy": true}, {"formula": "Na2PaCl6", "space_group": "P4_2/mnm", "share_of_atoms": 0.25, "formation_energy_eV_per_atom": -2.232, "structure_is_from": "OQMD"}, {"formula": "Ga", "share_of_atoms": 0.056}], "energy_above_that_mixture_meV_per_atom": 63}, "notes_on_the_results": {"notes": ["Through its 6 Cl, Na shares edges with 3 Pa, and corners with 6 Ga. Through its 6 Cl, Ga shares corners with 6 Na and 6 Pa. Through its 6 Cl, Pa shares edges with 3 Na, and corners with 6 Ga.", "The formation energy is relative to bcc Na, α-Ga, tetragonal Pa and Cl₂ molecules.", "The magnetic order is undecided, since the lowest states are too close to rank with confidence. The spins lie 7.0 Å or more apart and hardly couple, so they would be paramagnetic at all but the lowest temperatures.", "The band gap is direct, at M. Both edges of the gap belong to the majority spin. The valence bands are as high at Γ, to within 0.01 eV. r²SCAN puts the filled 5f levels of protactinium too high and the empty ones too low, so the real gap may be much wider than r²SCAN's, as it was by 1.5 to 2 eV in our tests of three dioxides."]}, "run_times": {"relaxation_and_ground_state": ["The learned potential PET-MAD, first guess at the structure, which DFT may not use (18 atoms): 12 s on 4 vCPUs (Intel Xeon).", "r²SCAN+rVV10 single point, 5 runs (18 atoms): from 15 s (18 k-points, light settings) to 32 s (18 k-points, spin-polarised, light settings) on 4 vCPUs (Intel Xeon), summing to 1.9 min.", "r²SCAN+rVV10 single point, 4 runs (36 atoms, spin-polarised, light settings): from 12 s (9 k-points) to 35 s (16 k-points) on 16 vCPUs (Intel Xeon), summing to 1.7 min.", "r²SCAN+rVV10 relaxation, 3 runs (18 atoms, spin-polarised): from 14 s to 25 s (both of those: 75 k-points, 2 steps) on 16 vCPUs (Intel Xeon), summing to 64 s.", "r²SCAN+rVV10 single point with band energies, 3 runs (18 atoms, spin-polarised): from 16 s (18 k-points, bands at 9 k-points) to 41 s (75 k-points, bands at 25 k-points) on 16 vCPUs (Intel Xeon), summing to 75 s.", "r²SCAN+rVV10+SOC single point with band energies, 2 runs (18 atoms, 18 k-points): 26 s (bands at 9 k-points) and 35 s (with a search for the band edges over many further k-points) on 16 vCPUs.", "Together these used 89 vCPU-minutes."]}}